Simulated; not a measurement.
{"formula": "SrAuGe", "space_group": "Pmmm", "property": "orbital make-up of the electronic states", "method": {"name": "r²SCAN, with Löwdin's projections of the states", "program": "our DFT code", "known_error": "In our tests on 61 crystals, our DFT code and VASP agreed within 0.05 eV on a centre and 1 point on a share nine times in ten, but another choice of orbitals often changes a share by 10 to 60% of itself, and typically moves a centre by 0.1 eV, or by 0.3 for an early metal's d and 0.7 for a metal's p."}, "notes": ["Our DFT code projects the states on free atoms' orbitals, made orthogonal by Löwdin's method, and our own script averages over energy, so counts and shares are approximate.", "A shell's centre is the mean energy of the middle 80% of its filled states, over all its element's atoms, and its marks are the means around their 10% and 90% points. Its count includes its share of the bonds, so a formally empty shell has one too.", "Energies are from the Fermi level, and states are counted down to −12 eV, or −17 for Ge 4s and Ge 4p. A shell may have gaps between its marks, so its centre is a mean and needn't be a level. Weight in a distant band can pull a mark far out, and the centre too.", "Densities of states are of both spins, and are converged to about 5%, except beside narrow peaks and in dips. Those at the Fermi level are averaged over about 0.1 eV, so beside a steep edge they take in its tail.", "The rest of the states lies in shells that aren't named, such as most elements' outer s, or in no orbital, as between the atoms. Most metals' empty p shells aren't projected on, so their neighbours' counts and shares take in part of that weight.", "The empty d shell of Sr is projected on for the shares, and not for the counts.", "The d shell of Sr is wide enough to take in part of the neighbours' states, so its weight at the Fermi level can be too high.", "These states are calculated without spin–orbit coupling, which would split Au 5d."], "caution": "The crystal's structure or ground state is in some doubt; see the notes after the results.", "values": {"filled_shells": {"Au 5d": {"electrons_per_atom": 9.7, "centre_eV": -4.69, "lower_mark_eV": -5.6, "upper_mark_eV": -3.5}, "Ge 4s": {"electrons_per_atom": 1.6, "centre_eV": -8.36, "lower_mark_eV": -10.2, "upper_mark_eV": -2.6}, "Ge 4p": {"electrons_per_atom": 3.4, "centre_eV": -2.46, "lower_mark_eV": -6.0, "upper_mark_eV": -0.4}}, "states_at_the_fermi_level_per_eV_per_atom": 0.45, "mean_states_per_eV_per_atom_in_ranges_from_the_fermi_level": {"−1.5 to 0 eV": 0.49, "−0.3 to 0 eV": 0.53, "0 to 0.3 eV": 0.43, "0 to 1.5 eV": 0.35}, "shares_at_the_fermi_level_percent": {"Ge 4p": 43, "Sr 4d": 29, "Au 5d": 6, "Ge 4s": 3, "the rest": 19}, "states_at_the_fermi_level_per_eV_per_atom_of_its_element": {"Sr 4d": 0.4, "Au 5d": 0.083, "Ge 4s": 0.036, "Ge 4p": 0.58}}, "structure": {"cell": {"a": 4.374, "b": 4.452, "c": 7.778}, "sites": [["Sr", "1a", 0, 0, 0], ["Sr", "1g", 0, 0.5, 0.5], ["Au", "2s", 0.5, 0, 0.3222], ["Ge", "2t", 0.5, 0.5, 0.1583]], "relaxed_in": "r²SCAN", "starting_structure": "a calculated one from the Alexandria database"}, "ground_state": {"method": "r²SCAN", "program": "our DFT code", "energy_above_hull_meV_per_atom": 30, "magnetic_order": "none"}, "notes_on_the_results": {"notes": ["Within 1.5 eV of the Fermi level the density of states, per eV and atom and averaged over about 0.1 eV, is highest (0.64) at −0.60 eV. It stays above half of that from −2.53 to +0.78 eV, which reaches beyond those 1.5 eV. Within 1.5 eV of the Fermi level it is lowest (0.28) at +1.10 eV.", "The remaining notes are on the crystal's structure and ground state.", "The crystal lies 30 meV per atom above another structure of this formula, one from our own calculations in space group Imm2."]}, "run_times": {"this_property": ["Our DFT code, r²SCAN single point with density of states, 2 runs (6 atoms, 320 k-points, 2,025-point k-mesh for the density of states): 28 to 29 s each on 16 vCPUs (Intel Xeon).", "Of these, the runs added for the analysis of the shells (methods run: r²SCAN) used 7.7 vCPU-minutes.", "Of these, the runs added for the analysis of the Fermi level (methods run: r²SCAN) used 7.5 vCPU-minutes.", "A calculation may also rest on runs that weren't added for it."]}}